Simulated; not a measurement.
{"molecule": "InMe(NMe2)", "what": "The cross section and rate for the ionisation of (dimethylamido)(methyl)indium by electrons, with its polarisability, in the gas", "formula": "C3H9InN", "ligands": {"Me": "methyl", "NMe2": "dimethylamido"}, "about": "Each species is calculated as one molecule in vacuum, in its lowest form found. Molecules are chosen to fill series, and some have never been made.", "series": ["The ions of MMe(NMe2), in the gas", "The ions of In(NMe2)X, in the gas", "The ions of InMeX, in the gas", "The ions of InMeₙ(NMe2), in the gas", "The ions of InMe₂₋ₙ(NMe2)ₙ, in the gas", "The ions of InMe(NMe2)ₙ, in the gas"], "method": {"structure": "The lowest form found of the neutral, a doublet, from starts that the learned potential OrbMol-v2 proposed. It was relaxed in ωB97X-D3(BJ), in PySCF.", "cross_section": "The binary-encounter-Bethe (BEB) model of Kim and Rudd (Phys. Rev. A 50, 3954), a formula with no fitted constant, on the binding and kinetic energies of Hartree–Fock orbitals from PySCF 2.15.1. Those are in def2-TZVP. The level with the largest share (99%) of the orbital that ωB97X-D3(BJ)'s ion lacks is moved to ωB97M-V's vertical ionisation energy, as is any that lies above that, and the others keep Hartree–Fock's energies, which are often too deep. The rates depend strongly on those levels, so they're rougher than the peak. It's the total over all the ions that a collision gives, but leaves out excitation followed by autoionisation. Orbitals of like energies are listed together. Atoms beyond Ne have that basis uncontracted, and SBKJC core potentials, after Huo and Kim (Chem. Phys. Lett. 319, 576). Ionisation from those cores is left out.", "on_G₀W₀'s_levels": "The same sum, on ωB97X-D3(BJ)'s orbitals in that basis, with their binding energies from PySCF's G₀W₀ (density-fitted, by analytic continuation), and with no level moved. Each estimates a band of the photoelectron spectrum, without spin–orbit coupling, though beyond about 20 eV a real band often breaks up into satellites. Levels that DFT puts deeper than 40 eV only keep DFT's energies, and are marked so. A level's make-up is Löwdin's, in the free atoms' orbitals. Each spin has levels of its own, which only roughly stand for the ion's multiplets.", "dipole_and_polarisability": "ωB97M-V without its VV10 term, in PySCF, with all electrons in x2c-TZVPPall and diffuse functions. The polarisability is the electronic part alone, from the dipole in small static fields."}, "checks_against_measurements": ["On 13 measured peak cross sections of main-group molecules (etchants, CO2 and halides of Si, Ga, Ge and Sn), BEB on Hartree–Fock's levels is off by a mean of 1.54 Å² (20.6%), and it misses the limits that were set beforehand (20% in values, 50% in their differences, and 85% of those with the right sign). Its mean signed error is -9.8%, and its largest is 3.71 Å². Its differences between related molecules are 38% off, and 10 of the 11 that are clearly not zero have the right sign. On those 13, BEB on G₀W₀'s levels is off by 22.7%, and misses the limits too. On 7 more (alcohols, oxides of nitrogen and C2H2), which are too few to judge, the two are off by 12.5% and 20.6%, or 16.1% and 19.5% with a rough value for SiMe4.", "The rates, and the cross sections away from the peak, aren't checked.", "On 240 measured photoelectron bands up to 20 eV, of 50 small closed-shell molecules with no metal (matched in order), G₀W₀ is off by a mean of 0.24 eV (1.6%) and at most 1.0 eV, which passes the limit of 3% that was set beforehand. On 58 measured first bands of closed shells, many with heavy atoms, G₀W₀ is off by a mean of 0.15 eV (1.3%) and at most 0.5 eV, which passes the limit of 3% that was set beforehand. Radicals' aren't checked.", "On 16 measured polarisabilities (of hydrides, halides, three metallocenes and OsO4), ωB97M-V is off by a mean of 0.31 Å³ (3.6%), which passes the limit of 6% that was set beforehand, as do its trends. It had no case like this one, so this counts as unchecked."], "vertical_ionisation_energy_eV": {"ωB97M-V": 7.24, "PBE0-D3(BJ)": 7.21, "r²SCAN-D4": 7.26, "B2GP-PLYP-D3(BJ)": 7.17, "CCSD(T)": 7.19}, "Hartree–Fock_orbitals_[binding_eV,kinetic_eV,electrons]": [[7.7, 22.6, 1, "moved to the ionisation energy"], [8.7, 40.0, 2], [10.0, 33.4, 1], [11.1, 37.8, 1], [12.6, 32.2, 1], [13.4, 28.2, 1], [13.5, 33.6, 2], [14.2, 27.2, 2], [14.8, 25.9, 4], [15.7, 34.2, 2], [16.2, 26.1, 2], [16.8, 27.9, 2], [21.8, 41.9, 2], [24.6, 41.3, 2], [25.3, 37.6, 2], [27.5, 118.9, 10], [31.6, 48.6, 2], [96.9, 89.6, 6], [144.1, 59.7, 2], [305.5, 436.0, 6], [422.1, 601.9, 2]], "BEB_cross_section_Å²": {"8 eV": 0.135, "10 eV": 0.7, "12 eV": 1.49, "15 eV": 2.88, "20 eV": 6.09, "30 eV": 10.6, "50 eV": 14.4, "70 eV": 15.3, "100 eV": 14.9, "200 eV": 11.9, "500 eV": 7.12, "1000 eV": 4.37}, "its_peak": {"eV": 74, "Å²": 15.3}, "BEB_rate_coefficient_for_Maxwellian_electrons_m³_per_s": {"kT = 2 eV": {"value": 8.4e-16, "with_the_methods'_highest_and_lowest_ionisation_energies": [8.3e-16, 8.6e-16]}, "kT = 3 eV": {"value": 4.8e-15, "with_the_methods'_highest_and_lowest_ionisation_energies": [4.8e-15, 4.9e-15]}, "kT = 5 eV": {"value": 2.5e-14, "with_the_methods'_highest_and_lowest_ionisation_energies": [2.5e-14, 2.5e-14]}, "kT = 10 eV": {"value": 1.1e-13, "with_the_methods'_highest_and_lowest_ionisation_energies": [1.1e-13, 1.1e-13]}}, "on_G₀W₀'s_levels": {"G₀W₀_levels_[binding_eV,kinetic_eV,electrons,make-up]": [[7.4, 25.7, 1, "36% In 5p, 30% In 5s"], [7.8, 40.7, 2, "70% N 2p"], [9.7, 37.7, 1, "45% C 2p, 25% N 2p"], [10.3, 40.2, 1, "43% C 2p, 29% N 2p"], [12.1, 29.8, 1, "36% C 2p, 29% In 5s"], [12.6, 27.5, 1, "41% C 2p, 32% In 5s"], [12.7, 34.1, 2, "52% C 2p, 33% H 1s"], [13.4, 27.9, 2, "59% C 2p, 38% H 1s"], [13.9, 26.6, 4, "58% C 2p, 38% H 1s"], [14.6, 35.6, 2, "48% C 2p, 28% N 2p"], [15.0, 26.4, 2, "53% C 2p, 26% H 1s"], [15.5, 28.5, 2, "44% C 2p, 23% N 2p"], [19.4, 43.8, 2, "31% H 1s, 23% C 2p"], [21.6, 47.7, 2, "43% C 2s, 35% H 1s"], [22.4, 41.2, 2, "46% C 2s, 31% H 1s"], [23.9, 115.7, 10, "94% In 4d"], [26.9, 48.8, 2, "43% N 2s, 25% C 2s"], [84.6, 89.9, 6, "100% In 4p", "DFT's"], [127.7, 60.5, 2, "99% In 4s", "DFT's"], [279.6, 435.6, 6, "99% C 1s", "DFT's"], [391.2, 601.4, 2, "100% N 1s", "DFT's"]], "BEB_cross_section_Å²": {"8 eV": 0.124, "10 eV": 0.874, "12 eV": 1.76, "15 eV": 3.53, "20 eV": 7.19, "30 eV": 12.3, "50 eV": 16.4, "70 eV": 17.2, "100 eV": 16.6, "200 eV": 13.3, "500 eV": 7.88, "1000 eV": 4.82}, "its_peak": {"eV": 72, "Å²": 17.2}, "BEB_rate_coefficient_for_Maxwellian_electrons_m³_per_s": {"kT = 2 eV": 1e-15, "kT = 3 eV": 5.8e-15, "kT = 5 eV": 2.9e-14, "kT = 10 eV": 1.3e-13}, "agreement": "Its first level, at 7.41 eV, is 2% above ωB97M-V's vertical ionisation energy without its spin–orbit shift. Its peak is 12% above that on Hartree–Fock's levels, and its rate at kT = 3 eV is 20% above theirs."}, "in_ωB97M-V": {"dipole_moment_D": 0.55, "mean_polarisability_Å³": 14.6}, "atoms_in_ωB97X-D3(BJ)_Å": "In 0.000 0.000 0.000; C 0.579 1.775 -1.135; H 0.091 1.736 -2.122; H 1.671 1.763 -1.273; H 0.284 2.697 -0.617; C 0.255 -3.077 -0.364; N 0.513 -1.758 -0.897; C 1.201 -1.795 -2.170; H 1.191 -3.650 -0.200; H -0.266 -3.011 0.605; H -0.379 -3.683 -1.043; H 1.385 -0.776 -2.548; H 0.615 -2.334 -2.944; H 2.185 -2.304 -2.097", "run_times": ["ωB97X-D3(BJ) relaxations of a neutral species, with its vibrations, and its single points in four functionals and with spin–orbit coupling, and its ions at that structure, its Hartree–Fock orbitals and its dipole in small fields, in PySCF (14 atoms): 439 s on 8 vCPUs (AMD EPYC).", "ωB97X-D3(BJ) single points of a neutral and its cation, with the neutral's Hartree–Fock orbitals and G0W0 levels, in PySCF (14 atoms): 139 s on 4 vCPUs (AMD EPYC)."]}